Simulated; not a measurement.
{"material": "amorphous SiO₂/largely crystalline HfO₂ with an oxide layer of 50% In and 50% Zr", "family": "dipole layers between amorphous silica and largely crystalline hafnia", "design": {"dopant": "Zr", "codopant": "In", "share": 50}, "added_cations_1e14_per_cm2": {"In": 3.63, "Zr": 3.63}, "method": "Learned potentials made this structure. NEP89 quenched the two films, and PET-MAD relaxed them, and then, with every mass set to 25 u, melted the middle of the stack at 5000 K, held it at 3200 K for 4.5 ps, cooled it to 1400 K in 9 ps and then to 100 K, and relaxed it. r²SCAN at 500 eV (PAW, Γ point, dipole correction) then relaxed it for up to 12 steps, towards 0.12 eV/Å. Atoms tagged 0 stayed where the potentials put them, and those tagged 2 moved as one body. The undoped stacks' and crystalline oxides' values were calculated beforehand in the DFT code, with the same PAW files. A threshold shift is the vacuum step of a blank, which is the same stack with a layer of HfO₂, less this stack's.", "check_against_measurements": "This method missed its check: for six elements, differences between mean shifts were 0.32 V off, where 0.25 was allowed and predicting no change gives 0.44. That supports a large change's direction, and not its size. The other quantities are unchecked. No measured shift was compared for In. No measured shift was compared for Zr.", "limits": "There is no silicon channel, gate metal or fixed charge, and the layer was put at the interface by hand. The potentials have no explicit long-range electrostatics. PET-MAD's energies favour large dipoles more than r²SCAN's do, so it probably exaggerates differences between layers. The slab's free faces can set its gap. The melt's height is fixed by an assumed volume for each oxide, which the added thickness mostly repeats.", "note": "This is one small glass. Its step scatters from glass to glass by 0.6 to 1.2 V, depending on the layer, so only the mean of many is a prediction. A state's shares are as the DFT code divides it among the atoms, and another division would give other shares.", "zero_of_the_shifts": "The blank only adds HfO₂ to HfO₂, which should shift nothing, yet its vacuum step lies 0.26 ± 0.05 V from that of the stack with no layer, for an unknown cause. So the zero of these shifts is unsure by about that much, and those from the blank were mostly more negative than the measured ones. This layer's mean shift is negative from the blank and positive from the stack with no layer, so the calculation doesn't show which way it moves a threshold.", "threshold_shift_of_all_cells_V": {"mean": -0.121, "standard_error": 0.066, "cells": 128, "mean_from_the_stack_with_no_layer": 0.144}, "r2SCAN": {"vacuum_step_hafnia_less_silica_eV": -0.96, "slab_gap_eV": 3.27, "highest_filled_state_shares": {"O": 0.95, "Si": 0.0, "Hf": 0.04, "In": 0.0, "Zr": 0.0}, "lowest_empty_state_shares": {"O": 0.55, "Si": 0.04, "Hf": 0.04, "In": 0.29, "Zr": 0.09}, "threshold_shift_V": -0.684, "largest_force_left_eV_per_angstrom": 0.078, "dopants": {"In": {"effective_coordination_number": 4.25, "oxygen_bond_angstrom": 2.09, "share_of_its_oxygens_on_Si": 0.38, "share_of_its_oxygens_on_Hf": 0.62}, "Zr": {"effective_coordination_number": 5.22, "oxygen_bond_angstrom": 2.092, "share_of_its_oxygens_on_Si": 0.17, "share_of_its_oxygens_on_Hf": 0.72}}, "Si_O_Si_bridges": 43, "oxygens_on_one_Si": 10, "O_O_bonds": 0}, "structure_from_the_learned_potentials": {"cell_angstrom": [10.5, 10.5, 29.0], "elements": "O Si Si O O Si Si O O Si O O Si O O O O O Si O O O O O O O O O Si O O Si O O O Si Si O O O Si O O O Si O O Si O O Si Si Si O Si O O O O Si O O Si Si Si O Si Si O O O O O O Hf O Hf Hf O O O O Hf Hf O Hf O O O O O O Hf Hf O O Hf Hf O O Hf O O Hf Hf O O O O Hf Hf O O Hf O O Hf O O O O O Hf O O Hf O Hf O Hf O O O O Hf O O O Hf O O O O Hf O In O O O Zr O O O O O Zr In In O O O In Zr O Zr O", "tags": "0111010000010110100011110101010100000000111101111010001110010101110110011122112221212211122212112211221222211112112111221212121112222212112211211111111111111111111111", "positions_angstrom": [[0.079, 10.281, 7.628], [4.65, 2.469, 10.953], [6.533, 6.477, 10.07], [1.032, 3.686, 9.85], [1.404, 2.57, 7.424], [6.926, 3.574, 9.006], [5.028, 10.358, 6.992], [2.867, 2.865, 5.314], [10.083, 4.404, 7.647], [9.795, 4.608, 6.036], [2.537, 8.238, 8.396], [8.348, 3.22, 9.686], [1.362, 2.436, 5.802], [9.259, 9.047, 11.761], [3.337, 1.936, 10.2], [9.0, 10.304, 5.469], [5.756, 7.699, 9.331], [5.268, 10.115, 8.571], [1.043, 3.939, 8.224], [8.203, 4.44, 5.685], [8.661, 9.169, 9.164], [5.645, 6.121, 11.392], [9.983, 2.768, 11.781], [0.721, 9.064, 10.024], [4.459, 1.349, 6.688], [1.148, 10.4, 12.225], [0.972, 0.906, 5.412], [4.069, 9.239, 10.81], [0.024, 10.211, 5.99], [0.461, 5.17, 12.008], [4.045, 9.175, 6.459], [0.821, 3.241, 16.073], [6.815, 3.069, 7.468], [0.403, 8.743, 5.469], [2.076, 5.134, 7.829], [9.358, 0.05, 8.68], [3.682, 5.298, 8.051], [0.218, 3.483, 5.275], [10.279, 6.094, 5.586], [7.656, 1.917, 5.349], [4.237, 5.361, 11.226], [6.967, 9.209, 17.533], [4.451, 3.86, 11.849], [5.782, 2.823, 9.866], [0.621, 7.326, 6.209], [3.932, 5.308, 9.645], [6.468, 1.941, 14.57], [5.375, 9.181, 9.903], [6.715, 9.506, 10.92], [2.228, 7.192, 5.998], [0.39, 9.123, 11.639], [4.264, 2.882, 6.16], [7.805, 0.562, 6.214], [8.265, 0.832, 7.759], [8.864, 2.144, 10.788], [4.323, 3.515, 15.785], [6.744, 5.199, 9.107], [6.435, 10.212, 6.21], [4.238, 3.925, 7.417], [1.408, 6.4, 11.62], [4.31, 6.599, 7.297], [1.289, 6.578, 10.027], [3.308, 7.849, 7.007], [0.815, 3.646, 11.492], [1.133, 7.834, 9.038], [9.657, 0.962, 9.969], [7.058, 3.302, 5.897], [8.15, 8.716, 10.623], [2.949, 5.977, 12.01], [5.545, 3.432, 5.28], [0.199, 7.421, 7.794], [7.626, 1.668, 11.666], [9.777, 7.263, 20.146], [9.42, 1.981, 18.309], [4.21, 3.773, 22.199], [0.328, 3.776, 23.673], [5.918, 8.98, 19.624], [6.663, 0.673, 13.089], [5.625, 5.528, 21.716], [3.096, 5.522, 21.911], [2.77, 0.271, 23.721], [1.621, 0.491, 19.418], [6.874, 2.022, 23.299], [3.103, 7.285, 18.427], [8.347, 5.523, 21.911], [6.874, 9.021, 23.299], [4.545, 8.914, 18.184], [9.128, 7.593, 15.786], [9.512, 5.613, 18.08], [8.019, 7.271, 23.723], [5.579, 3.776, 23.671], [5.623, 2.026, 21.714], [0.454, 5.653, 19.625], [1.625, 9.02, 23.3], [4.45, 5.427, 18.058], [9.682, 3.884, 19.99], [1.624, 5.522, 23.301], [4.211, 7.273, 22.2], [3.995, 7.339, 16.323], [1.732, 3.73, 19.961], [1.624, 2.022, 23.299], [0.329, 0.275, 23.672], [6.977, 0.263, 19.678], [9.462, 3.773, 22.199], [9.461, 7.274, 22.199], [0.328, 7.277, 23.675], [0.374, 2.026, 21.715], [8.815, 0.318, 16.291], [9.724, 0.225, 20.072], [5.402, 8.858, 16.226], [5.429, 1.932, 16.27], [3.097, 9.022, 21.911], [4.469, 3.793, 20.057], [5.89, 5.472, 19.554], [8.02, 0.271, 23.722], [6.969, 5.161, 17.519], [8.479, 0.157, 18.273], [7.0, 3.73, 19.705], [2.769, 7.269, 23.724], [3.096, 2.024, 21.91], [4.209, 2.113, 18.139], [8.346, 9.023, 21.911], [0.46, 2.084, 19.611], [2.77, 3.772, 23.725], [2.011, 3.197, 12.48], [9.46, 0.273, 22.198], [4.5, 0.27, 20.057], [3.023, 3.88, 18.497], [1.933, 5.592, 18.12], [4.21, 0.273, 22.198], [5.578, 0.277, 23.672], [0.376, 5.527, 21.716], [8.347, 2.024, 21.909], [5.578, 7.276, 23.674], [0.501, 8.979, 19.562], [0.375, 9.026, 21.715], [1.739, 7.31, 19.933], [6.839, 2.055, 17.693], [6.875, 5.522, 23.3], [5.625, 9.026, 21.716], [4.483, 7.2, 20.049], [1.442, 2.86, 17.563], [8.02, 3.772, 23.723], [5.74, 1.991, 19.598], [9.672, 3.49, 16.144], [8.42, 9.237, 14.973], [1.94, 8.893, 17.995], [4.383, 5.504, 14.238], [4.424, 0.215, 16.278], [5.17, 5.712, 16.069], [6.553, 7.151, 15.986], [9.463, 8.884, 18.229], [7.93, 7.11, 10.6], [0.985, 7.773, 12.344], [6.96, 7.218, 19.324], [8.471, 3.813, 18.199], [3.226, 0.129, 18.21], [2.896, 0.316, 11.314], [8.65, 0.302, 13.63], [6.328, 9.561, 14.464], [1.723, 4.427, 15.378], [9.453, 1.688, 14.902], [3.134, 4.036, 14.056], [0.97, 1.972, 15.067], [8.244, 7.16, 17.472], [4.915, 1.306, 12.104]]}, "structure_after_r2SCAN": {"cell_angstrom": [10.5, 10.5, 29.0], "elements": "O Si Si O O Si Si O O Si O O Si O O O O O Si O O O O O O O O O Si O O Si O O O Si Si O O O Si O O O Si O O Si O O Si Si Si O Si O O O O Si O O Si Si Si O Si Si O O O O O O Hf O Hf Hf O O O O Hf Hf O Hf O O O O O O Hf Hf O O Hf Hf O O Hf O O Hf Hf O O O O Hf Hf O O Hf O O Hf O O O O O Hf O O Hf O Hf O Hf O O O O Hf O O O Hf O O O O Hf O In O O O Zr O O O O O Zr In In O O O In Zr O Zr O", "tags": "0111010000010110100011110101010100000000111101111010001110010101110110011122112221212211122212112211221222211112112111221212121112222212112211211111111111111111111111", "positions_angstrom": [[0.079, 10.281, 7.628], [4.601, 2.439, 10.835], [6.497, 6.458, 10.044], [0.977, 3.658, 9.828], [1.404, 2.57, 7.424], [6.923, 3.588, 8.988], [5.028, 10.358, 6.992], [2.867, 2.865, 5.314], [10.083, 4.404, 7.647], [9.795, 4.608, 6.036], [2.537, 8.238, 8.396], [8.357, 3.252, 9.646], [1.362, 2.436, 5.802], [9.274, 8.917, 11.714], [3.324, 1.892, 10.034], [9.0, 10.304, 5.469], [5.705, 7.688, 9.337], [5.268, 10.115, 8.571], [1.043, 3.939, 8.224], [8.203, 4.44, 5.685], [8.652, 9.169, 9.147], [5.65, 6.073, 11.384], [9.893, 2.77, 11.78], [0.73, 9.05, 10.013], [4.459, 1.349, 6.688], [1.125, 10.362, 12.212], [0.972, 0.906, 5.412], [4.045, 9.266, 10.81], [0.024, 10.211, 5.99], [0.473, 5.105, 12.017], [4.045, 9.175, 6.459], [0.746, 3.112, 15.793], [6.815, 3.069, 7.468], [0.403, 8.743, 5.469], [2.076, 5.134, 7.829], [9.358, 0.05, 8.68], [3.682, 5.298, 8.051], [0.218, 3.483, 5.275], [10.279, 6.094, 5.586], [7.656, 1.917, 5.349], [4.229, 5.339, 11.217], [6.911, 9.095, 17.225], [4.384, 3.806, 11.758], [5.772, 2.833, 9.817], [0.621, 7.326, 6.209], [3.936, 5.318, 9.634], [6.497, 1.815, 14.356], [5.34, 9.173, 9.897], [6.707, 9.467, 10.906], [2.228, 7.192, 5.998], [0.396, 9.072, 11.627], [4.264, 2.882, 6.16], [7.805, 0.562, 6.214], [8.265, 0.832, 7.759], [8.827, 2.142, 10.731], [4.276, 3.355, 15.521], [6.716, 5.206, 9.057], [6.435, 10.212, 6.21], [4.238, 3.925, 7.417], [1.383, 6.356, 11.607], [4.31, 6.599, 7.297], [1.24, 6.551, 10.016], [3.308, 7.849, 7.007], [0.759, 3.588, 11.455], [1.135, 7.817, 9.036], [9.676, 0.972, 9.952], [7.058, 3.302, 5.897], [8.144, 8.671, 10.588], [2.924, 5.949, 11.959], [5.545, 3.432, 5.28], [0.199, 7.421, 7.794], [7.54, 1.631, 11.496], [9.723, 7.096, 19.796], [9.36, 1.822, 17.977], [4.17, 3.609, 21.861], [0.288, 3.612, 23.336], [5.872, 8.837, 19.292], [6.608, 0.542, 12.873], [5.585, 5.364, 21.378], [3.055, 5.358, 21.573], [2.729, 0.107, 23.384], [1.57, 0.329, 19.095], [6.833, 1.858, 22.962], [3.055, 7.128, 18.103], [8.307, 5.359, 21.574], [6.834, 8.857, 22.962], [4.492, 8.767, 17.858], [9.113, 7.428, 15.469], [9.476, 5.443, 17.742], [7.979, 7.107, 23.386], [5.538, 3.612, 23.334], [5.582, 1.862, 21.376], [0.407, 5.492, 19.293], [1.584, 8.856, 22.963], [4.409, 5.264, 17.745], [9.642, 3.721, 19.651], [1.584, 5.358, 22.964], [4.171, 7.109, 21.863], [3.984, 7.176, 16.013], [1.699, 3.562, 19.653], [1.584, 1.858, 22.962], [0.288, 0.111, 23.335], [6.932, 0.119, 19.366], [9.421, 3.609, 21.862], [9.42, 7.11, 21.862], [0.287, 7.113, 23.338], [0.333, 1.862, 21.378], [8.778, 0.152, 15.972], [9.677, 0.062, 19.73], [5.365, 8.701, 15.912], [5.376, 1.771, 15.986], [3.056, 8.858, 21.574], [4.428, 3.635, 19.725], [5.851, 5.32, 19.239], [7.979, 0.107, 23.384], [6.924, 4.994, 17.188], [8.43, -0.002, 17.953], [6.958, 3.584, 19.396], [2.729, 7.105, 23.386], [3.056, 1.86, 21.573], [4.148, 1.946, 17.827], [8.306, 8.859, 21.574], [0.412, 1.925, 19.276], [2.73, 3.608, 23.387], [1.982, 3.022, 12.325], [9.42, 0.109, 21.86], [4.45, 0.11, 19.716], [2.974, 3.723, 18.19], [1.892, 5.43, 17.811], [4.169, 0.109, 21.861], [5.537, 0.113, 23.334], [0.335, 5.363, 21.379], [8.306, 1.86, 21.572], [5.537, 7.112, 23.337], [0.457, 8.824, 19.226], [0.334, 8.862, 21.378], [1.692, 7.157, 19.601], [6.778, 1.917, 17.392], [6.834, 5.358, 22.963], [5.584, 8.862, 21.379], [4.439, 7.044, 19.712], [1.366, 2.709, 17.271], [7.98, 3.608, 23.386], [5.701, 1.84, 19.282], [9.596, 3.364, 15.845], [8.417, 9.076, 14.65], [1.89, 8.738, 17.667], [4.392, 5.349, 13.984], [4.383, 0.06, 15.924], [5.192, 5.561, 15.803], [6.541, 7.022, 15.697], [9.42, 8.726, 17.895], [7.906, 7.076, 10.544], [0.99, 7.73, 12.338], [6.905, 7.065, 18.971], [8.419, 3.65, 17.879], [3.17, -0.026, 17.881], [2.82, 0.353, 11.248], [8.598, 0.195, 13.339], [6.311, 9.4, 14.164], [1.654, 4.315, 15.141], [9.363, 1.585, 14.621], [3.099, 3.912, 13.874], [0.892, 1.844, 14.798], [8.242, 7.007, 17.163], [4.827, 1.276, 11.994]]}, "run_times": ["melt and quench of 2 cells with the learned potential PET-MAD, 64 runs (166 atoms): 2,356 to 4,833 s each on 4 vCPUs (AMD EPYC, Intel Xeon).", "r²SCAN relaxation, 128 runs (166 atoms): 92 to 1,070 s each on 16 vCPUs (AMD EPYC, Intel Xeon).", "HSE06 single point, 4 runs (166 atoms): 469 to 972 s each on 16 vCPUs (AMD EPYC, Intel Xeon)."]}